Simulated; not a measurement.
{"formula": "CuScOS", "space_group": "R-3m", "property": "effective masses", "method": {"name": "r²SCAN without spin–orbit coupling or phonons, as the bare bands' conductivity masses, averaged over each edge's carriers at 300 K", "program": "The DFT code and BoltzTraP2 26.3.1", "known_error": "In our tests against HSE06 with spin–orbit coupling, r²SCAN's mean masses were 8% off for the electrons of 12 semiconductors and 13% off for the holes of nine, which were mostly too light."}, "notes": ["A carrier's mass is the harmonic mean over directions.", "The distance to the next band is the least at one k-point, among the states within 0.1 eV of the edge.", "Coordinates of k are in the reciprocal axes of the conventional cell.", "The remaining notes are on the crystal's structure and ground state.", "r²SCAN puts Cu's and Ag's filled d levels too high, so such a compound's gap is typically 0.6 to 1.1 eV too narrow, and can close."], "values": {"electron_mass_mₑ": 1.4, "electron_masses_by_direction_mₑ": {"in the ab plane": 1.0, "along c": 6.6}, "electron_density_of_states_mass_mₑ": 4.2, "effective_density_of_conduction_states_at_300_K_per_cm3": 2.2e+20, "conduction_bottom_at": "near k = (0.33, 0.31, 0.15)", "distance_to_the_next_conduction_band_eV": 0.74, "hole_mass_mₑ": 1.3, "hole_masses_by_direction_mₑ": {"in the ab plane": 0.93, "along c": 6.0}, "hole_density_of_states_mass_mₑ": 2.7, "effective_density_of_valence_states_at_300_K_per_cm3": 1.1e+20, "valence_top_at": "zone-boundary point k = (0, 0, 1.5)", "distance_to_the_next_valence_band_eV": 0.0}, "structure": {"cell": {"a": 3.626, "c": 28.661}, "sites": [["Cu", "6c", 0, 0, 0.1919], ["Sc", "6c", 0, 0, 0.3786], ["O", "6c", 0, 0, 0.3056], ["S", "6c", 0, 0, 0.1074]], "relaxed_in": "r²SCAN", "starting_structure": "a calculated one from the Alexandria database"}, "ground_state": {"method": "r²SCAN", "program": "dft", "energy_above_hull_meV_per_atom": 50, "magnetic_order": "none"}, "notes_on_the_results": {"notes": ["Two bands meet at the valence top, to within 5 meV."]}, "run_times": {"this_property": ["r²SCAN single point with band energies, 5 runs (8 atoms, 100 k-points): from 6 s (bands at 22 k-points) to 18 s (bands at 256 k-points) on 4 vCPUs (AMD EPYC), summing to 53 s.", "r²SCAN single point with band energies, 2 runs (8 atoms, 100 k-points, bands at 320 k-points): 7 to 9 s each on 16 vCPUs (AMD EPYC).", "BoltzTraP2, band interpolation and Boltzmann transport (8 atoms, 5 bands, 487 irreducible k-points): 38 s on 4 vCPUs (AMD EPYC).", "Together these used 10 vCPU-minutes."]}}